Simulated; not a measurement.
{"title": "On β-ZrF₄(100), GeCl₄ hands one Cl to one Zr atom, and leaves with one of the surface's halogen atoms", "sort": "barrier of a ligand exchange", "process": "A model of a step in thermal atomic layer etching. Materials and reagents are varied systematically, so this pair needn't be a known or workable etch.", "equation": "F* + GeCl₄ → Cl* + GeFCl₃", "notation": "A star marks what is bound to the surface. Each gas is the one written molecule, though some would condense or form dimers, as those of Al and Ga do strongly.", "surface": "β-ZrF₄(100). The reacting atom is one of the top Zr atoms, chosen for its low coordination. It starts with 6 F as neighbours, of which 1 F is terminal. Only paths that hand the ligand to that atom were searched.", "series": [{"series": "On fluorides and fluorinated surfaces, GeCl₄ hands one Cl to a metal atom, and leaves with one of the surface's halogen atoms", "what_changes": "the surface", "here": "β-ZrF₄(100)"}, {"series": "On surfaces of ZrF₄, GeCl₄ hands one Cl to a metal atom, and leaves with one of the surface's halogen atoms", "what_changes": "the face or the site", "here": "β-ZrF₄(100)"}, {"series": "On β-ZrF₄(100), a reagent hands one Cl to one Zr atom, and leaves with one of the surface's halogen atoms", "what_changes": "the reagent", "here": "GeCl₄"}, {"series": "On β-ZrF₄(100), MCl₄ hands one Cl to one Zr atom, and leaves with one of the surface's halogen atoms", "what_changes": "the central atom M", "here": "Ge"}], "method": {"slab": "The slab was cut from the crystal, at r²SCAN+rVV10's lattice, as a stoichiometric and nonpolar one whose ending the learned potential PET-MAD chose. Both its sides were relaxed in r²SCAN+rVV10 before its lowest atoms were held. For this record DFT relaxed all but the 54 held atoms of the slab's 160 (Zr₃₂F₁₂₈), in a periodic cell of 12.59 by 12.59 Å at 75° (1.54 nm²) that is 30 Å high.", "dft": "Plane-wave PAW DFT, with a cutoff of 570 eV (around which the plane waves fade out), the Γ point alone, Gaussian smearing of 0.02 eV and a dipole correction. Each gas is one molecule in a box, at the same cutoff. Structures were converged on r²SCAN+rVV10's own forces, to 0.03 eV/Å unless a doubt says otherwise, by our optimiser, in which a learned potential only chooses the next point. Each energy is then a single point with a search for lower electronic states, magnetic ones included. The values in HSE06-D3(BJ), rev-vdW-DF2, RPBE and ωB97M-V are such single points on r²SCAN+rVV10's structures, and not those methods' own minima or saddles. RPBE has no dispersion term, so can put a state that dispersion binds, as it does a large adsorbed molecule, far too high.", "search": "Paths were searched with the potential PET-MAD (PET-MAD-S 1.6, learned from r²SCAN without spin), with D3(BJ) added. From 60 choices of reacting atoms it relaxed 224 poses with the bonds half made, tried to climb from 37 of them to saddles, and drove the bonds from 20 other starts, and found 48 paths, repeats included. The choices were of these sorts: Ge goes to a terminal F of the same Zr atom; Ge goes to a terminal F that isn't bonded to that Zr atom; Ge goes to a bridging F of the same Zr atom; Ge goes to a bridging F that isn't bonded to that Zr atom. 3 of the lowest paths were then tried in DFT. The record gives one that runs downhill from the gas if there is one, and otherwise the lowest, preferring those without side reactions. Each saddle has a negative curvature in DFT, and was followed down on both sides. A lower path, or another reaction altogether, may exist. Any barrier between the gas and the path's start wasn't searched for in DFT. Where a path's products lie above its saddle, it was ranked mostly by their energy in the potential. The potential also searched for deeper bound states, from about 30 starts in which the ligand had already passed. In r²SCAN+rVV10, none had a rise to the products over 0.1 eV above the path's largest.", "zero_point_terms": "They are harmonic, from the vibrations of 12 atoms at and around the reacting bonds, with all the others held.", "warnings": "The optimiser's points go through the program's interface for dynamics, which can warn of a trajectory's energy whenever the search jumps to an unrelated structure. A real change of electronic state at a given structure shows against its single point, and is then listed as a doubt."}, "known_errors": ["This sort missed our check against the temperatures at which chlorosilanes begin to exchange Cl for F on fluoride powders, which tests only an order. Over 14 cases, the path's highest point over the free reagent in r²SCAN+rVV10 put 16 of 22 like pairs (73%) in the measured order, where the mark was 75% and chance gives 50%. No other reagent or sort of surface was tested. Si(CH₃)₄, which doesn't react, lay above SiCl₄ on 5 of the 5 fluorides that have both values, where the mark was 5 of 6. No single step's measured barrier was found.", "A search with twice the effort and another seed led DFT to a highest saddle or a product over 0.1 eV lower in 8 of 28 repeated cases (by up to 1.19 eV), and to another sort of outcome in 3. On bare oxides alone, it found a lower one in 4 of 7. A finer k-mesh changed 14 cases' energies by 0.003 eV on average (0.4% of their mean size), and by at most 0.01.", "Molecules and crystals passed our check of the changes between like cases, against measured or tabulated enthalpies, which include the vibrations that these energies lack. r²SCAN+rVV10's mean errors, with their shares of the enthalpies' mean size, were 0.17 eV (5%) for 19 sublimations of halides, 0.10 eV (9%) for 13 gaseous dimers and adducts, 0.31 eV (33%) for 9 gas reactions that each exchange two to four F for Cl (half of it from InF₃ alone) and 0.33 eV (35%) for 4 reactions that form gaseous acetylacetonates. In the first two groups its values mostly lie above the enthalpies. On r²SCAN+rVV10's structures the four shares were 4, 8, 50 and 52% in HSE06-D3(BJ); 11, 10, 39 and 46% in rev-vdW-DF2; 43, 42, 41 and 53% in RPBE; 4, 5, 35 and 24% in ωB97M-V.", "Energies are electronic ones, extrapolated to no smearing, with no zero-point, thermal or entropy terms and no spin–orbit coupling. They hold for this slab and coverage, and the slab's size wasn't varied for this case."], "reacting_bonds": {"site_and_mechanism": "Ge goes to a terminal F of the same Zr atom", "bonds_to_form": ["Cl163–Zr25", "Ge161–F143"], "bonds_to_break": ["Ge161–Cl163"], "bonds_free_to_break_or_stay": ["F143–Zr25"]}, "outcome": "One saddle was found on the path. The step's largest rise is from the path's start to the products apart.", "values": [{"quantity": "barrier", "definition": "The energy of the saddle less that of the path's start.", "eV": {"r²SCAN+rVV10": 0.68, "HSE06-D3(BJ)": 0.74, "rev-vdW-DF2": 0.68, "RPBE": 0.77, "ωB97M-V": 0.75}, "agreement": "The slab's 4 methods with dispersion span 0.07 eV, or 10% of r²SCAN+rVV10's value.", "zero_point_term_to_add_eV": {"r²SCAN+rVV10": 0.0}}, {"quantity": "saddle's energy from the gas", "definition": "The energy of the saddle less that of the reactants apart. It's negative where the saddle lies below the gas's level.", "eV": {"r²SCAN+rVV10": 0.08, "HSE06-D3(BJ)": 0.16, "rev-vdW-DF2": 0.3, "RPBE": 1.42, "ωB97M-V": 0.15}, "agreement": "The slab's 4 methods with dispersion agree on the sign, and span 0.22 eV. RPBE, without dispersion, has the same sign as r²SCAN+rVV10.", "zero_point_term_to_add_eV": {"r²SCAN+rVV10": 0.03}}, {"quantity": "reverse barrier", "definition": "The energy of the saddle less that of the path's end.", "eV": {"r²SCAN+rVV10": 0.43, "HSE06-D3(BJ)": 0.43, "rev-vdW-DF2": 0.3, "RPBE": 0.25, "ωB97M-V": 0.49}, "agreement": "The slab's 4 methods with dispersion span 0.19 eV, or 44% of r²SCAN+rVV10's value.", "zero_point_term_to_add_eV": {"r²SCAN+rVV10": -0.01}}, {"quantity": "largest rise", "definition": "Each method's own largest rise from one state to a later one, between the reactants and the products, among the states that it calculated. In r²SCAN+rVV10 it's from the path's start to the products apart.", "eV": {"r²SCAN+rVV10": 0.92, "HSE06-D3(BJ)": 0.93, "rev-vdW-DF2": 0.77, "RPBE": 1.42, "ωB97M-V": 0.97}, "agreement": "The slab's 4 methods with dispersion span 0.20 eV, or 22% of r²SCAN+rVV10's value.", "zero_point_term_to_add_eV": {"r²SCAN+rVV10": -0.02}}, {"quantity": "adsorption energy", "definition": "The energy of the path's start less that of the reactants apart. It's negative where the gas binds, before it reacts. Only places near the reacting sites were searched.", "eV": {"r²SCAN+rVV10": -0.59, "HSE06-D3(BJ)": -0.58, "rev-vdW-DF2": -0.37, "RPBE": 0.65, "ωB97M-V": -0.6}, "agreement": "The slab's 4 methods with dispersion agree on the sign, and span 0.23 eV, or 39% of r²SCAN+rVV10's value. RPBE, without dispersion, has the opposite sign to r²SCAN+rVV10.", "zero_point_term_to_add_eV": {"r²SCAN+rVV10": 0.03}}, {"quantity": "reaction energy", "definition": "The energy of the products apart less that of the reactants apart. It's negative where the step releases energy. The surface after was relaxed from this path's end, and may not be in its lowest form.", "eV": {"r²SCAN+rVV10": 0.33, "HSE06-D3(BJ)": 0.35, "rev-vdW-DF2": 0.39, "RPBE": 0.48, "ωB97M-V": 0.37}, "agreement": "The slab's 4 methods with dispersion agree on the sign, and span 0.06 eV, or 18% of r²SCAN+rVV10's value. RPBE, without dispersion, has the same sign as r²SCAN+rVV10.", "zero_point_term_to_add_eV": {"r²SCAN+rVV10": 0.0}}, {"quantity": "reaction energy before anything leaves", "definition": "The energy of the path's end less that of the reactants apart.", "eV": {"r²SCAN+rVV10": -0.34, "HSE06-D3(BJ)": -0.27, "rev-vdW-DF2": 0.0, "RPBE": 1.17, "ωB97M-V": -0.34}, "agreement": "The slab's 4 methods with dispersion span 0.34 eV, or 100% of r²SCAN+rVV10's value. RPBE, without dispersion, has the opposite sign to r²SCAN+rVV10.", "zero_point_term_to_add_eV": {"r²SCAN+rVV10": 0.04}}, {"quantity": "desorption energy of what leaves", "definition": "The energy of the products apart less that of the path's end. It includes the surface's relaxation afterwards, and no barrier to it was searched for.", "eV": {"r²SCAN+rVV10": 0.67, "HSE06-D3(BJ)": 0.62, "rev-vdW-DF2": 0.4, "RPBE": -0.69, "ωB97M-V": 0.71}, "agreement": "The slab's 4 methods with dispersion agree on the sign, and span 0.31 eV, or 46% of r²SCAN+rVV10's value. RPBE, without dispersion, has the opposite sign to r²SCAN+rVV10.", "zero_point_term_to_add_eV": {"r²SCAN+rVV10": -0.04}}], "rate_constants": {"about": "log₁₀ of rates in s⁻¹ over one saddle at one site, by harmonic transition-state theory. Each takes its method's energies, and r²SCAN+rVV10's quantum vibrations of the atoms that the zero-point terms cover, with those under 50 cm⁻¹ raised to that. The spread is that of the methods with dispersion. It isn't the whole error, since tunnelling, other paths, anharmonic motion and the other atoms' entropy are left out. None is given where a barrier is too low for the theory, or from a molecule that the method binds by under 3kT. They haven't been checked against measurements, and aren't rates of growth or etching.", "tables": [{"of": "From the gas over the saddle. It's for a free site and an ideal gas at 1 Torr, and holds while adsorbed molecules mostly desorb again. None is given where they would mostly fill the site. The products lie above this saddle, so the whole step can be far slower.", "rates": [{"celsius": 150, "log10_per_second": {"r²SCAN+rVV10": -1.8, "HSE06-D3(BJ)": -2.7, "rev-vdW-DF2": -4.4, "RPBE": -17.7, "ωB97M-V": -2.6}, "spread_in_decades": 2.6}, {"celsius": 250, "log10_per_second": {"r²SCAN+rVV10": -1.4, "HSE06-D3(BJ)": -2.2, "rev-vdW-DF2": -3.6, "RPBE": -14.3, "ωB97M-V": -2.1}, "spread_in_decades": 2.2}, {"celsius": 350, "log10_per_second": {"r²SCAN+rVV10": -1.2, "HSE06-D3(BJ)": -1.8, "rev-vdW-DF2": -2.9, "RPBE": -12.0, "ωB97M-V": -1.7}, "spread_in_decades": 1.7}]}, {"of": "From the path's start over the saddle. The molecule can desorb instead, so this doesn't rank gases by how readily they react. The products lie above this saddle, so the whole step can be far slower.", "rates": [{"celsius": 150, "log10_per_second": {"r²SCAN+rVV10": 3.6, "HSE06-D3(BJ)": 2.9, "rev-vdW-DF2": 3.6, "RPBE": null, "ωB97M-V": 2.7}, "spread_in_decades": 0.9}, {"celsius": 250, "log10_per_second": {"r²SCAN+rVV10": 5.1, "HSE06-D3(BJ)": 4.5, "rev-vdW-DF2": 5.1, "RPBE": null, "ωB97M-V": 4.4}, "spread_in_decades": 0.7}, {"celsius": 350, "log10_per_second": {"r²SCAN+rVV10": 6.2, "HSE06-D3(BJ)": 5.7, "rev-vdW-DF2": 6.2, "RPBE": null, "ωB97M-V": 5.5}, "spread_in_decades": 0.7}]}, {"of": "Backwards from the path's end over the saddle. The molecule can desorb instead, so this doesn't rank gases by how readily they react.", "rates": [{"celsius": 150, "log10_per_second": {"r²SCAN+rVV10": 7.1, "HSE06-D3(BJ)": 7.0, "rev-vdW-DF2": 8.6, "RPBE": null, "ωB97M-V": 6.4}, "spread_in_decades": 2.2}, {"celsius": 250, "log10_per_second": {"r²SCAN+rVV10": 8.1, "HSE06-D3(BJ)": 8.0, "rev-vdW-DF2": 9.2, "RPBE": null, "ωB97M-V": 7.5}, "spread_in_decades": 1.7}, {"celsius": 350, "log10_per_second": {"r²SCAN+rVV10": 8.7, "HSE06-D3(BJ)": 8.7, "rev-vdW-DF2": 9.7, "RPBE": null, "ωB97M-V": 8.2}, "spread_in_decades": 1.5}]}]}, "states": {"about": "All of these are r²SCAN+rVV10's, unless a key names another method. An atom's number is its place in the cell, and a bonded neighbour is any atom within about 1.3 times the sum of the covalent radii, which at a saddle can be a mere contact. Energies count from the surface before the step, with any arriving gas far away. An imaginary wavenumber is from DFT's curvature along a direction that the optimiser's model gave, so its size is a lower limit. A slab's gap and edges are those of the whole thin slab at its k-points, surface states and underside included, so they aren't the material's own. Where a molecule has no bound empty level, its LUMO is a state of its box. The dipole is the whole cell's, and is positive where its positive end is on top.", "in_order": [{"state": "the surface before the step", "is": "a minimum", "lengths_Å": {"F143–Zr25": 1.88}, "bonded_neighbours_Å": {"Zr25": "F143 1.88, F133 2.02, F110 2.03, F119 2.04, F124 2.05, F116 2.12", "F143": "Zr25 1.88"}, "bader_charges_e": {"Zr25": 2.88, "F143": -0.65}, "gap_eV": {"r²SCAN+rVV10": 5.56, "HSE06-D3(BJ)": 7.06}, "band_edges_from_the_vacuum_eV": {"r²SCAN+rVV10": {"highest_filled": -10.82, "lowest_empty": -5.26}, "HSE06-D3(BJ)": {"highest_filled": -11.98, "lowest_empty": -4.92}}, "dipole_e_Å": 0.01}, {"state": "the arriving gas", "is": "a molecule of GeCl₄", "lengths_Å": {"Ge161–Cl163": 2.11}, "bonded_neighbours_Å": {"Ge161": "Cl165 2.11, Cl163 2.11, Cl164 2.11, Cl162 2.11", "Cl163": "Ge161 2.11"}, "bader_charges_e": {"Ge161": 1.98, "Cl163": -0.49}, "homo_lumo_gap_eV": {"r²SCAN+rVV10": 5.29, "HSE06-D3(BJ)": 6.33}}, {"state": "the path's start", "is": "a minimum", "energy_eV": -0.59, "lengths_Å": {"Cl163–Zr25": 2.92, "Ge161–F143": 3.7, "Ge161–Cl163": 2.19, "F143–Zr25": 1.88}, "bonded_neighbours_Å": {"Zr25": "F143 1.88, F119 2.05, F133 2.06, F110 2.06, F124 2.08, F116 2.08, Cl163 2.92", "F143": "Zr25 1.88", "Ge161": "Cl162 2.09, Cl165 2.10, Cl164 2.10, Cl163 2.19", "Cl163": "Ge161 2.19, Zr25 2.92"}, "bader_charges_e": {"Zr25": 2.87, "F143": -0.66, "Ge161": 1.97, "Cl163": -0.54, "sum over the atoms from the gas": 0.09}, "gap_eV": {"r²SCAN+rVV10": 4.16, "HSE06-D3(BJ)": 5.19}, "dipole_e_Å": 0.44}, {"state": "the saddle", "is": "a saddle", "energy_eV": 0.08, "lengths_Å": {"Cl163–Zr25": 2.58, "Ge161–F143": 2.08, "Ge161–Cl163": 2.41, "F143–Zr25": 2.06}, "angles_deg": {"Ge161–Cl163–Zr25": 94, "F143–Zr25–Cl163": 70, "Cl163–Ge161–F143": 73, "Zr25–F143–Ge161": 123}, "imaginary_wavenumber_per_cm": 55, "bonded_neighbours_Å": {"Zr25": "F110 2.03, F133 2.03, F119 2.04, F143 2.06, F124 2.08, F116 2.09, Cl163 2.58", "F143": "Zr25 2.06, Ge161 2.08", "Ge161": "F143 2.08, Cl164 2.11, Cl162 2.13, Cl165 2.14, Cl163 2.41", "Cl163": "Ge161 2.41, Zr25 2.58"}, "bader_charges_e": {"Zr25": 2.87, "F143": -0.74, "Ge161": 2.03, "Cl163": -0.54}, "gap_eV": {"r²SCAN+rVV10": 3.45, "HSE06-D3(BJ)": 4.49}, "dipole_e_Å": 0.19}, {"state": "the path's end", "is": "a minimum", "energy_eV": -0.34, "lengths_Å": {"Cl163–Zr25": 2.37, "Ge161–F143": 1.81, "Ge161–Cl163": 3.52, "F143–Zr25": 2.25}, "bonded_neighbours_Å": {"Zr25": "F116 2.04, F119 2.04, F133 2.07, F110 2.07, F124 2.13, F143 2.25, Cl163 2.37", "F143": "Ge161 1.81, Zr25 2.25", "Ge161": "F143 1.81, Cl162 2.08, Cl165 2.09, Cl164 2.09", "Cl163": "Zr25 2.37"}, "bader_charges_e": {"Zr25": 2.81, "F143": -0.74, "Ge161": 2.13, "Cl163": -0.59}, "gap_eV": {"r²SCAN+rVV10": 3.74, "HSE06-D3(BJ)": 4.78}, "dipole_e_Å": 0.51}, {"state": "the surface after the step", "is": "a minimum", "lengths_Å": {"Cl163–Zr25": 2.32}, "bonded_neighbours_Å": {"Zr25": "F133 2.01, F110 2.03, F119 2.04, F124 2.05, F116 2.12, Cl163 2.32", "Cl163": "Zr25 2.32"}, "bader_charges_e": {"Zr25": 2.79, "Cl163": -0.56}, "gap_eV": {"r²SCAN+rVV10": 4.13, "HSE06-D3(BJ)": 5.16}, "band_edges_from_the_vacuum_eV": {"r²SCAN+rVV10": {"highest_filled": -9.35, "lowest_empty": -5.22}, "HSE06-D3(BJ)": {"highest_filled": -10.04, "lowest_empty": -4.88}}, "dipole_e_Å": 0.04}, {"state": "the leaving gas", "is": "a molecule of GeCl₃F", "lengths_Å": {"Ge161–F143": 1.71}, "bonded_neighbours_Å": {"F143": "Ge161 1.71", "Ge161": "F143 1.71, Cl165 2.10, Cl162 2.10, Cl164 2.10"}, "bader_charges_e": {"F143": -0.69, "Ge161": 2.17}, "homo_lumo_gap_eV": {"r²SCAN+rVV10": 5.62, "HSE06-D3(BJ)": 6.67}}]}, "structures": {"about": "Positions in Å of the reacting groups and the atoms that hold them, with the vacuum along +z. The minima and saddles are r²SCAN+rVV10's. The slab is periodic in its plane, so two bonded atoms may be printed a cell apart.", "the path's start": "Zr25 15.20 11.89 17.91; F110 17.02 10.98 18.23; F116 16.03 12.87 16.27; F119 13.26 11.57 17.32; F124 15.25 10.35 16.51; F133 14.29 13.72 18.16; F143 14.84 11.42 19.69; Ge161 17.22 13.83 21.17; Cl162 18.10 12.00 21.69; Cl163 17.08 13.85 18.98; Cl164 15.27 14.00 21.93; Cl165 18.42 15.48 21.65", "the saddle": "Zr25 15.18 11.82 17.92; F110 17.13 11.26 18.06; F116 15.95 12.87 16.29; F119 13.25 11.81 17.25; F124 15.25 10.44 16.36; F133 14.68 13.74 18.34; F143 14.54 10.08 18.82; Ge161 14.80 9.68 20.84; Cl162 14.82 7.66 20.20; Cl163 15.56 11.94 20.46; Cl164 12.85 10.18 21.44; Cl165 16.14 9.57 22.51", "the path's end": "Zr25 15.17 11.90 17.92; F110 17.07 11.09 18.14; F116 16.05 12.87 16.36; F119 13.23 11.46 17.47; F124 15.26 10.39 16.43; F133 14.15 13.70 17.84; F143 14.78 10.02 19.09; Ge161 14.94 9.36 20.76; Cl162 14.72 7.31 20.51; Cl163 15.60 12.75 20.09; Cl164 13.33 10.27 21.72; Cl165 16.81 9.87 21.52"}, "run_times": ["search for a molecule's low forms with the learned potential OrbMol-v2, 2 runs (5 atoms): 9 to 12 s each on 8 vCPUs (AMD EPYC).", "search for the step's paths with the learned potential PET-MAD and D3(BJ) (165 atoms): 5,979 s on 16 vCPUs (AMD EPYC).", "r²SCAN+rVV10 relaxation, with the learned potential PET-MAD choosing the steps, 11 runs (160 to 165 atoms): 44 to 609 s each on 16 vCPUs (AMD EPYC, Intel Xeon).", "r²SCAN+rVV10 single point, with a search for lower electronic states, 14 runs (160 to 165 atoms): 111 to 342 s each on 16 vCPUs (AMD EPYC, Intel Xeon, Intel Xeon 6975P-C).", "r²SCAN+rVV10 relaxation of a molecule in the DFT code, with the learned potential PET-MAD choosing the steps, 3 runs (5 atoms): 16 to 44 s each on 8 vCPUs (AMD EPYC, Intel Xeon).", "r²SCAN+rVV10 single point of a molecule in the DFT code, with a search for lower electronic states, 5 runs (5 atoms): 28 to 42 s each on 8 vCPUs (AMD EPYC, AMD EPYC 9755, Intel Xeon).", "r²SCAN+rVV10 search for saddles and their ends in the DFT code, with the learned potential PET-MAD choosing the steps (165 atoms): 1,984 s on 16 vCPUs (Intel Xeon).", "rev-vdW-DF2 single point of a molecule in the DFT code, with a search for lower electronic states, 4 runs (5 atoms): 21 to 37 s each on 8 vCPUs (AMD EPYC).", "RPBE single point of a molecule in the DFT code, with a search for lower electronic states, 4 runs (5 atoms): 11 to 23 s each on 8 vCPUs (AMD EPYC, Intel Xeon).", "HSE06-D3(BJ) single point of a molecule in the DFT code, with a search for lower electronic states, 2 runs (5 atoms): 30 to 38 s each on 8 vCPUs (AMD EPYC).", "ωB97M-V single point of a molecule in the DFT code, with a search for lower electronic states, 2 runs (5 atoms): 101 to 128 s each on 8 vCPUs (AMD EPYC).", "rev-vdW-DF2 single point, with a search for lower electronic states, 3 runs (160 atoms): 52 to 59 s each on 16 vCPUs (AMD EPYC).", "RPBE single point, with a search for lower electronic states, 3 runs (160 atoms): 42 to 49 s each on 16 vCPUs (AMD EPYC).", "HSE06-D3(BJ) single point, with a search for lower electronic states, 3 runs (160 atoms): 20 to 23 s each on one H200.", "ωB97M-V single point, with a search for lower electronic states, 3 runs (160 atoms): 55 to 68 s each on one H200.", "rev-vdW-DF2 single points on 4 structures in the DFT code, with a search for lower electronic states (165 atoms): 721 s on 16 vCPUs (Intel Xeon Platinum 8488C).", "RPBE single points on 4 structures in the DFT code, with a search for lower electronic states (165 atoms): 828 s on 16 vCPUs (Intel Xeon).", "HSE06-D3(BJ) single points on 4 structures in the DFT code, with a search for lower electronic states (165 atoms): 83 s on one H100.", "ωB97M-V single points on 4 structures in the DFT code, with a search for lower electronic states (165 atoms): 265 s on one H100.", "r²SCAN+rVV10 force constants by finite differences in the DFT code, 5 runs (160 to 165 atoms): 465 to 1,641 s each on 16 vCPUs (AMD EPYC, Intel Xeon, Intel Xeon 6975P-C).", "r²SCAN+rVV10 force constants by finite differences in the DFT code, 2 runs (5 atoms): 102 to 120 s each on 8 vCPUs (AMD EPYC).", "search for bound states with the learned potential PET-MAD and D3(BJ) (165 atoms): 324 s on 16 vCPUs (Intel Xeon).", "search for low forms with the learned potential PET-MAD and D3(BJ) (160 atoms): 1,865 s on 16 vCPUs (Intel Xeon).", "r²SCAN+rVV10 relaxation of a molecule in the DFT code, with the learned potential OrbMol-v2 choosing the steps, 2 runs (5 atoms): 15 to 29 s each on 16 vCPUs (AMD EPYC).", "HSE06-D3(BJ) single point of a molecule in the DFT code, with a search for lower electronic states, 2 runs (5 atoms): 8 to 9 s each on one H200.", "ωB97M-V single point of a molecule in the DFT code, with a search for lower electronic states, 2 runs (5 atoms): 12 to 21 s each on one H200."]}